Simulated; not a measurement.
{"formula": "Sc3Pd2In", "space_group": "P4/mmm", "property": "relaxed structure and formation energy", "method": {"name": "r²SCAN", "program": "dft", "known_error": "On alloys and other crystals with few anions or none in our tests, it missed measured formation enthalpies by 0.05 eV per atom and volumes by 1.5% on average. Its competing phases and elements may have used any of our builds. Put on one zero, their energies agreed within 0.13 meV per atom in nine of ten, but about one magnetic run in fifty ended in another state."}, "notes": ["A learned potential took the relaxation's first steps, and DFT finished it. No distortion of lower symmetry was looked for, except any that an order of spins or orbitals brings, so the crystal may be unstable against one.", "The hull is built from a list of measured and predicted phases of these elements, in the same method. Most of those were relaxed by a learned potential and then loosely by DFT, which in a few left the potential's cell as it was.", "In our tests the cohesive energies of 22 transition metals missed by 0.4 eV per atom on average, and a compound carries its elements' errors in proportion.", "The states at the Fermi level are averaged over about 0.1 eV.", "A label such as Sc1 counts that element's sites, in the structure's order.", "The formation energy is relative to hcp Sc (ferromagnetic in r²SCAN, unlike the real metal; the moments lower that metal by about 40 meV per Sc atom), fcc Pd (ferromagnetic in r²SCAN, unlike the real metal; the moments lower that metal by about 10 meV per Pd atom) and tetragonal In.", "Our list of phases has no other structure of this formula, so none was compared."], "structure": {"cell": {"a": 3.316, "c": 10.605}, "sites": [["Sc", "1a", 0, 0, 0], ["Sc", "2g", 0, 0, 0.3069], ["Pd", "2h", 0.5, 0.5, 0.1582], ["In", "1d", 0.5, 0.5, 0.5]], "relaxed_in": "r²SCAN", "before_relaxation": {"source": "a calculated one from the Alexandria database", "space_group": "P4/mmm", "cell": {"a": 3.298, "c": 10.822}, "sites": [["Sc", "1a", 0, 0, 0], ["Sc", "2g", 0, 0, 0.3088], ["Pd", "2h", 0.5, 0.5, 0.157], ["In", "1d", 0.5, 0.5, 0.5]]}}, "values": {"formation_energy_eV_per_atom": -0.785, "energy_above_hull_meV_per_atom": 20, "cohesive_energy_eV_per_atom": 4.57, "band_gap_eV": 0.0, "states_at_fermi_level_per_eV_per_atom": 0.59, "unenhanced_sommerfeld_coefficient_mJ_per_K2_per_mol_of_atoms": 1.39, "density_g_per_cm3": 6.59, "volume_Å3_per_atom": 19.43, "magnetic_order": "none", "dimensions_of_bonding": 3, "is_polar": false, "nearest_neighbours_Å": {"Sc–Pd": 2.83, "Sc–In": 3.11}, "neighbours": {"Sc1": "8 Pd at 2.88 Å and 6 Sc (2 at 3.25 and 4 at 3.32 Å)", "Sc2": "4 Pd at 2.83 Å, 4 In at 3.11 Å and 5 Sc (1 at 3.25 and 4 at 3.32 Å)", "Pd": "8 Sc (4 at 2.83 and 4 at 2.88 Å) and 5 Pd (4 at 3.32 and 1 at 3.36 Å)", "In": "8 Sc at 3.11 Å and 4 In at 3.32 Å"}, "shortest_distances_of_other_pairs_Å": {"Pd–In": 3.62}, "lowest_mixture_of_other_formulas": [{"formula": "ScPd", "space_group": "Pm-3m", "share_of_atoms": 0.533, "formation_energy_eV_per_atom": -0.908, "structure_is_from": "the Materials Project"}, {"formula": "Sc5Pd2In4", "space_group": "Pbam", "share_of_atoms": 0.367, "formation_energy_eV_per_atom": -0.746, "structure_is_by_analogy": true}, {"formula": "Sc2In", "space_group": "P6_3/mmc", "share_of_atoms": 0.1, "formation_energy_eV_per_atom": -0.477, "structure_is_from": "the Materials Project"}], "energy_above_that_mixture_meV_per_atom": 20}, "notes_on_the_results": {"notes": ["The relaxed crystal is itself among the listed phases, one from OQMD.", "No lower state came from starting with parallel spins."]}, "run_times": {"relaxation_and_ground_state": ["The learned potential PET-MAD, first guess at the structure, which DFT may not use (6 atoms): 14 s on 4 vCPUs (AMD EPYC).", "r²SCAN single point, 5 runs (6 atoms): from 7 s (288 k-points, light settings) to 17 s (100 k-points, spin-polarised) on 4 vCPUs, summing to 58 s.", "r²SCAN relaxation (6 atoms, 324 k-points, 7 steps): 32 s on 4 vCPUs (Intel Xeon).", "r²SCAN relaxation (6 atoms, 726 k-points, 6 steps): 11 s on 16 vCPUs (AMD EPYC).", "r²SCAN single point with band energies (6 atoms, 392 k-points, bands at 196 k-points): 17 s on 4 vCPUs (AMD EPYC).", "Together these used 11 vCPU-minutes."]}}